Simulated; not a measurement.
{"property": "capture of carriers at a defect's level", "host": "α-quartz SiO₂", "formula": "SiO2", "space_group": "P3_221", "defect": "C on a site of O next to C on a site of Si", "symbol": "C_O–C_Si", "level": "(+1/0)", "series": ["Capture at the levels of C_O–C_Si in α-quartz SiO₂", "Capture at the (+1/0) level of C_O in α-quartz SiO₂, alone and with a neighbouring defect", "Capture at the (+1/0) level of C_Si in α-quartz SiO₂, alone and with a neighbouring defect"], "method": "Every value is calculated by DFT, and not measured, in our plane-wave PAW DFT code. Each is under its method's name: the screened hybrid HSE06; DD-r²SCAN, which is r²SCAN with a share of 1/ε∞ = 0.417 of unscreened exact exchange; the middle-range hybrid HISS; or plain r²SCAN, whose gap is too narrow. The cell has 144 sites, on r²SCAN's lattice, with one mean-value k-point and smooth cutoffs centred on 510 eV (HSE06 and HISS) and 540 eV (DD-r²SCAN and r²SCAN). Each charge's start came from a search of many sites, shapes and spins in r²SCAN and HSE06, on an earlier build. HSE06 relaxed those starts. To find two states that a downhill path joins, one charge's structure is then given the other charge and relaxed. Each method relaxed both states at those spins, and followed each along the line through the minima, with closed shells kept unpolarised. Lower electronic states were searched for at both minima's structures, and not at the other points. The points take a looser SCF tolerance than the default, which moved a test's energy by under 0.2 meV. Where the carrier leaves its orbital on the defect, the difference of the two curves is extended as a straight line. Levels have Kumagai and Oba's correction (Phys. Rev. B 89, 195205), and count from that method's own band edges. The ions beyond the cell are added, as a second vibration that a point charge displaces, to the relaxation energies, Huang–Rhys factors, light, barriers and cross-sections. Cross-sections follow Alkauskas, Yan and Van de Walle (Phys. Rev. B 90, 075202), on each method's anharmonic curves. All take HSE06's electron–phonon coupling with the bands within 26 meV of the edge, uncorrected for the cell's charge, and a point charge's Sommerfeld factor at HSE06's harmonic mean mass. That analysis is by our own code. There is no spin–orbit coupling, dispersion term, vibrational entropy or narrowing of the gap by vibrations.", "lab_check": {"result": "This kind missed most of the marks that were set before it was compared with measurements. Only its levels passed. The figures are HSE06's, mostly for Si, Ge and GaN, and no gate oxide or silicon nitride was checked.", "levels": "Passed in HSE06 and DD-r²SCAN, and missed in the other two. 55 of 57 were found, and missed by 0.13 eV on average (10% of the gap), and by up to 0.67. DD-r²SCAN's missed by 0.13, HISS's by 0.18 and r²SCAN's by 0.28. Differences within a host missed by 0.14 eV, which is 90% of their mean size, though those over 0.2 eV had the right sign in 93% of pairs. The only three in oxides (Ga₂O₃ and ZnO) were all about 0.4 eV too shallow (34 to 71% of their depth). HSE06's gaps of GaN and AlN are 8% too narrow, and the other hybrids' 5 to 16% too wide. Oxides' gaps may be further off.", "relaxation_energies": "Missed. 20 were too large by 0.17 eV on average (53% of the measured mean), as an offset and not a factor, and the other hybrids' were larger still. In GaN about 0.07 eV of that comes from how the measured ones are defined. Changes within a host were good to 28%, and those over 0.1 eV had the right sign in 96% of pairs. Ten phonon energies were 37% too low, largely as they leave out the ions beyond the cell.", "light": "Missed. All 16 energies were too low, by 0.45 eV on average (17%; DD-r²SCAN's missed by 12% and HISS's by 11%) and by up to 1.3 in ZnO, though changes over 0.2 eV within a host all had the right sign. Ten widths in GaN were within 11% on average, but their order was unreliable.", "cross_sections": "Missed badly. 30 of 44 got a value. The 16 that release under three times their relaxation energy were off by a median factor of 10, and by up to 10⁵. The other 14 were off by a median factor of about 6,000, and by up to 10¹⁰ or more, nearly all too low, as were all 7 at attractive centres.", "barriers": "Missed. The cross-sections' own had a value for only 11, which missed by 0.02 eV on average, or as much as their size. Of the 16 classical barriers on the curves, 8 were under 0.1 eV, and the rest were 0.12 to 2.3 eV. So a high barrier or a small cross-section here doesn't show that the real capture is slow."}, "known_error": "A random sample, of 69 levels of 25 defects, was repeated in HSE06 in a cell about twice as large, at one k-point. In gaps over 2 eV the levels moved by 0.3% of the gap on average, the relaxation energies by 1.5% of their mean and the barriers by 5% of theirs. In narrower gaps those were 1.3%, 7% and 27%, the last mostly in a few cases. Cross-sections typically moved under twofold, but at worst by over 10⁵ (in Ge). By the later, fuller set of those repeats, about one in nine distances between the minima, and one in seven Huang–Rhys factors, moved by 10% or more. Searching 26 crossings in all coordinates changed their barriers by about 20% of their mean, and lowered 5 by over 0.1 eV. In a small cell, VASP's HSE06 repeated 172 sums of the two relaxation energies to 0.3% of their mean in the wider gaps, and to 0.5% in the narrower. In one more it ended in another electronic state, and was 55% higher. A barrier that rests on an extended curve is rough. Searching 61 defects again, with three times the random moves, found a lower state at 7 of their 183 stable charges (4%).", "definitions": "Q is the mass-weighted distance along the straight line from the higher charge's minimum (x = 0) to the lower's (x = 1). A charge's relaxation energy is its energy at the other's structure above its own minimum. Its phonon energy is from the cell's curvature along Q about that minimum, and its Huang–Rhys factor counts the phonons in its relaxation. A barrier on the curves is the least classical energy at which the two states meet, with the carrier at its band's edge. Tunnelling or a crossing off the line can make a real activation energy far lower, and a repulsive centre's field adds to it. Marcus's is (released − λ)²/4λ, for the mean relaxation energy λ, where the two are within twofold. A capture is inverted if it releases more than the final charge's relaxation energy. Light's energies are vertical ones, between the level and that band's edge. They're given where they lie in the gap and both charges keep the carrier on the defect, and don't show that it glows. A width is at half height, for a Gaussian. It takes one vibration along the line for all those in the cell, and so is narrower than they would give wherever soft and stiff ones both take part. A cross-section is for direct capture by many phonons alone, into one final structure, and is the coefficient over √(3kT/m), with the density-of-states mass. It leaves out capture through excited or hydrogen-like states, other vibrations, Auger capture and light, so a real one can be far larger. The carrier is taken to be in its band, though many oxides trap holes by themselves. A host's atom between the sites, with an empty site beside it, has sometimes just swung aside by about 1 Å, with its bonds whole. A small v is a vacancy.", "notes_with_values_in_HSE06_unless_they_name_another_method": ["Some of these results are doubtful; see the notes after them."], "band_gap_eV": {"HSE06": 7.82, "DD-r²SCAN": 10.58, "HISS": 8.97, "r²SCAN": 6.61}, "level_above_valence_band_eV": {"HSE06": 3.39, "DD-r²SCAN": 5.11, "HISS": 4.06, "r²SCAN": 2.62}, "distance_between_the_minima_u½Å": {"HSE06": 4.04, "DD-r²SCAN": 4.59, "HISS": 4.38, "r²SCAN": 3.86}, "longest_move_of_an_atom_Å": {"HSE06": 0.5, "DD-r²SCAN": 0.54, "HISS": 0.52, "r²SCAN": 0.47}, "part_of_each_relaxation_energy_from_ions_beyond_the_cell_eV": 0.33, "states": [{"charge": 1, "net_spin_μB": 1, "structure_in_HSE06": "One C lies 0.48 Å from a 4-fold site of Si, with 2 O at 1.27 Å and 1 C at 1.45 Å. One C lies between the sites, with 1 O at 1.33 Å, 1 C at 1.45 Å and 1 Si at 1.93 Å. A 2-fold site of O is empty, 1.86 Å from the C and 1.29 Å from the C. Those two atoms are 1.45 Å apart.", "relaxation_energy_eV": {"HSE06": 1.52, "DD-r²SCAN": 1.66, "HISS": 1.63, "r²SCAN": 1.45}, "phonon_energy_meV": {"HSE06": 25, "DD-r²SCAN": 24, "HISS": 25, "r²SCAN": 25}, "Huang_Rhys_factor": {"HSE06": 49.0, "DD-r²SCAN": 58.0, "HISS": 55.0, "r²SCAN": 47.0}}, {"charge": 0, "net_spin_μB": 0, "structure_in_HSE06": "One C lies 0.47 Å from a 4-fold site of Si, with 2 O at 1.32 to 1.33 Å and 1 C at 1.35 Å. One C lies 0.93 Å from a 4-fold site of Si, with 1 C at 1.35 Å, 1 O at 1.38 Å and 1 Si at 1.89 Å. A 2-fold site of O is empty, 1.85 Å from the C and 1.31 Å from the C. Those two atoms are 1.35 Å apart.", "relaxation_energy_eV": {"HSE06": 1.62, "DD-r²SCAN": 1.84, "HISS": 1.79, "r²SCAN": 1.55}, "phonon_energy_meV": {"HSE06": 31, "DD-r²SCAN": 31, "HISS": 32, "r²SCAN": 31}, "Huang_Rhys_factor": {"HSE06": 44.0, "DD-r²SCAN": 51.0, "HISS": 49.0, "r²SCAN": 42.0}}], "electron_capture": {"reaction": "C_O–C_Si(+1) + e⁻ → C_O–C_Si(0)", "centre": "attractive", "energy_released_eV": {"HSE06": 4.43, "DD-r²SCAN": 5.47, "HISS": 4.92, "r²SCAN": 3.99}, "barrier_on_the_curves_eV": {"HSE06": "over 2.5", "DD-r²SCAN": "over 2.5", "HISS": "over 2.5"}, "Marcus's_barrier_eV": {"HSE06": 1.3, "DD-r²SCAN": 1.97, "HISS": 1.51, "r²SCAN": 1.04}, "emitted_light_eV": {"HSE06": 2.81, "DD-r²SCAN": 3.62, "HISS": 3.13, "r²SCAN": 2.44}, "its_width_at_0_K_eV": {"HSE06": 0.6, "DD-r²SCAN": 0.6, "HISS": 0.6, "r²SCAN": 0.6}, "absorbed_light_that_frees_the_carrier_eV": {"HSE06": 5.95, "DD-r²SCAN": 7.13, "HISS": 6.54, "r²SCAN": 5.43}, "doubts_on_the_cross_section": "An attractive centre often captures much faster through its hydrogen-like states.", "direct_multiphonon_cross_section_at_300_K_cm²": {"HSE06": "under 1e-24", "DD-r²SCAN": "under 1e-24", "HISS": "under 1e-24", "r²SCAN": 1.4e-22}, "in_HSE06": {"coupling_eV_per_u½Å": 0.031, "coupling_taken_at": "C_O–C_Si(0)", "Sommerfeld_factor_at_300_K": 25.0}}, "hole_capture": {"reaction": "C_O–C_Si(0) + h⁺ → C_O–C_Si(+1)", "centre": "neutral", "energy_released_eV": {"HSE06": 3.39, "DD-r²SCAN": 5.11, "HISS": 4.06, "r²SCAN": 2.62}, "barrier_rests_on_an_extended_curve_in": "r²SCAN", "barrier_on_the_curves_eV": {"DD-r²SCAN": "over 2.5"}, "Marcus's_barrier_eV": {"HSE06": 0.53, "DD-r²SCAN": 1.61, "HISS": 0.81, "r²SCAN": 0.21}, "emitted_light_eV": {"HSE06": 1.87, "DD-r²SCAN": 3.45, "HISS": 2.43, "r²SCAN": 1.17}, "its_width_at_0_K_eV": {"HSE06": 0.62, "DD-r²SCAN": 0.63, "HISS": 0.63, "r²SCAN": 0.61}, "absorbed_light_that_frees_the_carrier_eV": {"HSE06": 5.01, "DD-r²SCAN": 6.96, "HISS": 5.84, "r²SCAN": 4.17}, "no_cross_section": "No usable electron–phonon coupling was obtained."}, "agreement_between_methods": {"the_level_lies": {"in the gap's lower half": "HSE06, DD-r²SCAN, HISS and r²SCAN"}, "the_lower_barrier_on_the_curves_is": {"the hole's": "HSE06, HISS and r²SCAN", "neither, within 0.05 eV or both too high": "DD-r²SCAN"}, "the_electron's_capture_is": {"inverted": "HSE06, DD-r²SCAN, HISS and r²SCAN"}, "the_hole's_capture_is": {"inverted": "HSE06, DD-r²SCAN, HISS and r²SCAN"}, "range_of_λ_among_the_hybrids_as_percent_of_its_mean": 11}, "atoms_in_HSE06": {"orbital_that_takes_the_carrier": "By Löwdin's projections at x = 0.4 and one k-point, which can make like atoms differ, it has 44% on C2 (mostly p), 17% on C1 (mostly p), 15% on O3 (mostly p), 8% on O2 (mostly p) and 7% on O1 (mostly p), and 0% on the half of the atoms that is furthest from the defect.", "bonds_and_near_distances_that_change_most_Å_from_+1_to_0": ["C1–C2 1.451 → 1.354", "Si3–O1 1.711 → 1.640", "Si2–O2 1.703 → 1.634", "O3–C2 1.328 → 1.384", "C1–O2 1.274 → 1.331", "O1–C1 1.272 → 1.324"], "columns": "atom | place at x = 0, in Å from the defect's middle | move to x = 1, in Å | moments at x = 0 and 1, in μB | Bader charges likewise", "nearest_atoms": ["C1 | -0.59 0.01 -0.84 | 0.01 -0.06 0.03 | 0.12 0.00 | 1.61 1.24", "C2 | -0.28 -0.26 0.56 | -0.03 0.03 -0.04 | 0.48 0.00 | 0.11 -0.12", "O1 | -0.25 -0.76 -1.80 | 0.33 0.12 0.00 | 0.05 0.00 | -1.40 -1.46", "Si1 | 1.45 -0.34 1.40 | -0.08 -0.03 -0.06 | 0.04 0.00 | 3.26 3.25", "O4 | 2.63 -0.43 0.32 | -0.02 -0.04 0.00 | 0.00 0.00 | -1.68 -1.68", "Si2 | -2.13 1.94 -2.25 | -0.02 -0.10 0.02 | 0.01 0.00 | 3.35 3.35", "Si3 | 0.54 -2.21 -2.23 | 0.06 0.08 -0.01 | 0.01 0.00 | 3.34 3.34", "O5 | -3.07 0.90 -2.99 | -0.09 0.17 -0.21 | 0.00 0.00 | -1.67 -1.67"]}, "curves_in_HSE06": {"columns": "x | Q in u½Å | the cell's energy in eV above its own minimum, of C_O–C_Si(+1) | of C_O–C_Si(0). Brackets mark a point that the curve leaves out, as one charge's electrons are changing their state there or before it, and a dash one that wasn't obtained.", "points": ["-1.18 | -4.78 | 2.611 | 5.737", "-0.91 | -3.67 | 1.426 | 4.252", "-0.64 | -2.57 | 0.640 | 3.098", "-0.35 | -1.41 | 0.171 | 2.152", "0.00 | 0.00 | 0.000 | 1.289", "0.20 | 0.81 | 0.047 | 0.887", "0.40 | 1.61 | 0.182 | 0.542", "0.60 | 2.42 | 0.407 | 0.263", "0.80 | 3.23 | 0.734 | 0.072", "1.00 | 4.04 | 1.188 | 0.000", "1.29 | 5.19 | 2.104 | 0.174", "1.52 | 6.14 | 3.133 | 0.621", "1.77 | 7.13 | 4.458 | 1.412", "2.02 | 8.15 | (6.018) | 2.605"]}, "host_crystal": {"primitive_cell_Å": ["4.9192 0.0000 0.0000", "-2.4596 4.2602 0.0000", "0.0000 0.0000 5.4160"], "supercell_matrix": [[-2, 1, 0], [-2, -3, 0], [2, 1, 2]], "nearest_image_Å": 13, "means_over_directions_in_r²SCAN": {"optical_permittivity": 2.4, "static_permittivity": 4.5, "mean_longitudinal_optical_phonon_meV": 124}, "masses_of_one_band_and_valley_in_HSE06": {"electron": {"density_of_states": 0.49, "harmonic_mean": 0.49}, "hole": {"density_of_states": 4.2, "harmonic_mean": 3.0}}}, "notes_on_the_results": {"notes_with_values_in_HSE06_unless_they_name_another_method": ["A level that involves a strongly relaxed state can depend on the cell. "]}, "run_times": ["HSE06 relaxation and search for lower electronic states in our DFT code, 3 runs (144 atoms): 18 to 27 s each on one H100.", "HSE06 in our DFT code: both charges' relaxations, the points of both curves, and the searches for lower electronic states (144 atoms): 136 s on one H100.", "HSE06 relaxation of the perfect supercell, and band edges in the primitive cell, in our DFT code (144 atoms): 15 s on one H200.", "HSE06 electron–phonon couplings with the band edges in our DFT code (144 atoms): 105 s on one H100.", "DD-r²SCAN in our DFT code: both charges' relaxations, the points of both curves, and the searches for lower electronic states (144 atoms): 224 s on one H100.", "DD-r²SCAN relaxation of the perfect supercell, and band edges in the primitive cell, in our DFT code (144 atoms): 14 s on one H200.", "HISS in our DFT code: both charges' relaxations, the points of both curves, and the searches for lower electronic states (144 atoms): 196 s on one H100.", "HISS relaxation of the perfect supercell, and band edges in the primitive cell, in our DFT code (144 atoms): 24 s on one H200.", "r²SCAN in our DFT code: both charges' relaxations, the points of both curves, and the searches for lower electronic states (144 atoms): 715 s on 32 vCPUs (Intel Xeon 6975P-C).", "r²SCAN relaxation of the perfect supercell, and band edges in the primitive cell, in our DFT code (144 atoms): 10 s on 32 vCPUs (AMD EPYC)."]}